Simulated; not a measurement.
{"formula": "PmTb3S6", "space_group": "P2_1/m", "property": "relaxed structure and formation energy", "method": {"name": "r²SCAN", "program": "our DFT code", "known_error": "On compounds of trivalent lanthanides with 4f in the core in our tests, it missed measured volumes by 1.5% and five formation enthalpies by 0.1 eV per atom on average. Its competing phases and elements may have used any of our builds. Put on one zero, their energies agreed within 0.13 meV per atom in nine of ten, but about one magnetic run in fifty ended in another state."}, "notes": ["A learned potential took the relaxation's first steps, and DFT finished it. No distortion of lower symmetry was looked for, except any that an order of spins or orbitals brings, so the crystal may be unstable against one.", "The hull is built from a list of measured and predicted phases of these elements, in the same method. Most of those were relaxed by a learned potential and then loosely by DFT, which in a few left the potential's cell as it was.", "The density takes Pm's mass number as 145.", "A label such as Tb1 counts that element's sites, in the structure's order.", "The formation energy is relative to double hcp Pm, hcp Tb (taken without spin, though weak 5d moments would lower that metal by about 20 meV per atom in r²SCAN with 4f frozen) and orthorhombic S₈.", "Our list of phases has no other structure of this formula, so none was compared.", "Pm and Tb are calculated as trivalent, with their 4f electrons held in the core, so those moments and levels are left out. Their PAW files are pslibrary's, regenerated with an added f projector that was set by agreement with VASP.", "Holding 4f in the core leaves false steps in formation energy from one lanthanide to the next. The energy above the hull mostly cancels these steps. A frozen 4f shell overstates the lanthanides' contraction. In our r²SCAN tests against measured cells, insulators' volumes were typically 2% too large with Pr or Nd and 1 to 2% too small with Dy to Tm, against 0.5% too large with Y, La or Lu.", "Promethium has no stable isotope, so this crystal is radioactive.", "The gap in r²SCAN is typically 20 to 30% too narrow, by our tests."], "structure": {"cell": {"a": 11.089, "b": 3.99, "c": 11.371, "beta": 108.64}, "sites": [["Pm", "2e", 0.0471, 0.25, 0.1926], ["Tb", "2e", 0.1614, 0.25, 0.5853], ["Tb", "2e", 0.4372, 0.25, 0.3318], ["Tb", "2e", 0.6812, 0.25, 0.0031], ["S", "2e", 0.1149, 0.25, 0.9626], ["S", "2e", 0.3968, 0.25, 0.5609], ["S", "2e", 0.4777, 0.25, 0.1118], ["S", "2e", 0.7398, 0.25, 0.7744], ["S", "2e", 0.8063, 0.25, 0.2513], ["S", "2e", 0.918, 0.25, 0.5962]], "relaxed_in": "r²SCAN", "before_relaxation": {"source": "a calculated one from the Alexandria database", "space_group": "P2_1/m", "cell": {"a": 11.107, "b": 4, "c": 11.392, "beta": 108.59}, "sites": [["Pm", "2e", 0.0466, 0.25, 0.1922], ["Tb", "2e", 0.1609, 0.25, 0.5853], ["Tb", "2e", 0.4366, 0.25, 0.3318], ["Tb", "2e", 0.6811, 0.25, 0.0028], ["S", "2e", 0.1147, 0.25, 0.9628], ["S", "2e", 0.3973, 0.25, 0.5615], ["S", "2e", 0.4777, 0.25, 0.1118], ["S", "2e", 0.7407, 0.25, 0.7746], ["S", "2e", 0.8066, 0.25, 0.251], ["S", "2e", 0.9176, 0.25, 0.5965]]}}, "values": {"formation_energy_eV_per_atom": -2.414, "energy_above_hull_meV_per_atom": 0, "band_gap_eV": 1.35, "gap_is_direct": true, "least_direct_gap_eV": 1.35, "density_g_per_cm3": 5.67, "volume_Å3_per_atom": 23.84, "magnetic_order_without_4f_moments": "none", "dimensions_of_bonding": 3, "is_polar": false, "nearest_neighbours_Å": {"Tb–S": 2.67, "Pm–S": 2.88}, "neighbours": {"Pm": "8 S at 2.88 to 3.05 Å", "Tb1 and Tb2": "6 S at 2.67 to 2.80 Å [TbS₆ octahedron, angles 82 to 99°]", "Tb3": "7 S at 2.71 to 2.95 Å", "S1": "3 Pm (2 at 2.88 and 1 at 2.94 Å) and 2 Tb at 2.95 Å", "S2 and S3": "4 Tb at 2.68 to 2.90 Å", "S4": "3 Tb (2 at 2.79 and 1 at 2.88 Å) and 2 Pm at 3.02 Å", "S5": "3 Tb (2 at 2.67 and 1 at 2.72 Å) and 1 Pm at 2.95 Å", "S6": "3 Tb (1 at 2.74 and 2 at 2.80 Å) and 2 Pm at 3.05 Å"}, "shortest_distances_of_other_pairs_Å": {"Pm–Tb": 3.94, "Pm–Pm": 3.99, "Tb–Tb": 3.99}, "lowest_mixture_of_other_formulas": [{"formula": "Tb2S3", "space_group": "Pnma", "share_of_atoms": 0.75, "formation_energy_eV_per_atom": -2.41, "structure_is_from": "the Materials Project"}, {"formula": "Pm2S3", "space_group": "Pnma", "share_of_atoms": 0.25, "formation_energy_eV_per_atom": -2.397, "structure_is_by_analogy": true}], "energy_above_that_mixture_meV_per_atom": -7}, "notes_on_the_results": {"notes": ["Through its 8 S, Pm shares faces with 2 Pm and 1 Tb, edges with 2 Pm and 6 Tb, and corners with 6 Tb. Through its 6 S, Tb1 shares edges with 3 Pm and 4 Tb, and corners with 2 Pm and 5 Tb (Tb–S–Tb 119 to 129°). Through its 6 S, Tb2 shares edges with 1 Pm and 6 Tb, and corners with 2 Pm and 4 Tb (Tb–S–Tb 119 to 142°). Through its 7 S, Tb3 shares a face with 1 Pm, edges with 2 Pm and 6 Tb, and corners with 2 Pm and 3 Tb.", "No moments survive from a start with parallel spins.", "The band gap is direct, at Γ."]}, "run_times": {"relaxation_and_ground_state": ["The learned potential PET-OMat, first guess at the structure, which DFT may not use (20 atoms): 6 s on 4 vCPUs (Intel Xeon).", "Our DFT code, r²SCAN single point (20 atoms, 24 k-points, spin-polarised): 59 s on 4 vCPUs (Intel Xeon).", "Our DFT code, r²SCAN single point (20 atoms, 84 k-points): 12 s on 16 vCPUs (Intel Xeon).", "Our DFT code, r²SCAN relaxation (20 atoms, 24 k-points, 7 steps): 20 s on 16 vCPUs (Intel Xeon).", "Our DFT code, r²SCAN single point with band energies (20 atoms, 20 k-points, bands at 57 k-points): 16 s on 16 vCPUs (Intel Xeon).", "Our DFT code, r²SCAN single point with band energies (20 atoms, 20 k-points, bands at 5 k-points): 41 s on 4 vCPUs (Intel Xeon).", "Together these used 20 vCPU-minutes."]}}